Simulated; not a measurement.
{"film": "amorphous In–Ga–Zn oxide (In:Ga:Zn = 2:1:3)", "defect": "one added H", "method": "Plane-wave PAW DFT in VASP 6.6.1, with the potentials In_d, Ga_d_GW, Zn, O and H, at 450 eV, in a periodic amorphous cell of about 72 metal atoms, made self-consistent at the one k-point (¼, ¼, ¼). Each run begins with a rough one in PBEsol, which in a charged cell gives a BRMIX warning, as it starts from neutral atoms. Every run is a single point at a structure that r²SCAN relaxed in our DFT code, in a cell that a learned potential had quenched. A defect's structure is a minimum from a search about one site. It needn't be the lowest there, nor its charge the stable one. The cell has one defect for about 100 O, and a uniform background cancels any charge. Its O are matched to the perfect film's by the least movement, which also names any vacant site, and a distance from the defect is from the nearest of that site and its H. r²SCAN and LAK are meta-GGAs, and HSE06 is a screened hybrid. A quadrupole coupling, as NMR sees it, is C_Q = eQV_zz/h, where V_zz is the largest principal value in size of the electric field gradient at the nucleus, with the atoms at rest and no spin. η is that tensor's asymmetry, from 0 to 1, and near 1 the sign of C_Q means little. Q is 2.85783 for ²H, −25.58 for ¹⁷O, 772 for ¹¹⁵In, 107 for ⁷¹Ga and 122 for ⁶⁷Zn, in mb (Pyykkö, Mol. Phys. 116, 1328, 2018), the last good to 8%. The cores are frozen, so their polarisation is left out. The atoms described are any H, any hydroxyl's O, the nearest metal to any H on metal and, where electrons are trapped, the nearby metal or pair of metals whose spheres gain most s electrons in r²SCAN. Beside an H, those must also match the metals that hold the electrons in our DFT code. If that leaves no O or no metal, the most changed one is added, which is that within 4 Å whose 1s level the defect moves most, up or down. In, Ga and Zn count as bonded to O within 2.65, 2.35 and 2.5 Å, and to H within 2.45, 2.2 and 2.25, and H to O within 1.3.", "film's_making": "The film is modelled by 7 cubic, periodic and stoichiometric cells of 162 atoms, with no surface and no hydrogen of their own. A learned potential cooled each from a melt, at 10 K/ps from 1,900 to 700 K, at no pressure. 3 more of this film's cells were dropped for beginning to crystallise. r²SCAN relaxed the cells to zero pressure, though a cube keeps a shear stress of about 1 GPa, and aged them: it put a vacancy (neutral, and +2) or a proton at each O, or a hydride beside each metal atom, relaxed, undid that and relaxed again, and kept any form that was over 0.04 eV lower with no O–O or metal–metal bond. A wider search can still find lower ones. A sputtered or ALD film isn't made so, and its structure may differ.", "known_errors": "Against PySCF's r²SCAN with all electrons in 11 small molecules, the gradients at In, Ga and Zn were on average 10 to 12% too small with the usual potentials, and 2 to 4% with semicore ones, which free the next s and p shells. With either they were about 4% too small at O, and 3% too large at H. In four cells of amorphous InGaZnO₄, semicore potentials raised In's by 10%, Ga's by 9% and Zn's by 4%. No value here is corrected for that. In five defects' cells with the usual potentials, a cutoff of 600 eV or four k-points moved an element's in r²SCAN by under 1% on average. No larger cell was tried, and no second code has repeated a film.", "lab_check": "Against seven measured couplings of Zn, Ga and O in crystalline oxides and hydroxides, r²SCAN's median miss was 20%, which misses our bar of 15%, LAK's 20% and HSE06's 18%. r²SCAN's were 20 to 26% too small at three Ga, 43% at the one Zn, and up to 17% too large at three O. With semicore potentials, which we tried afterwards, its median miss was 18%. We found none at In or H, or in a film.", "series": "Quadrupole couplings: added H atoms in amorphous In–Ga–Zn oxide (In:Ga:Zn = 2:1:3)", "cell": {"name": "cell 1, site 112", "atoms_with_no_defect": "In24 Ga12 Zn36 O90", "side_Å": 12.56, "film's_density_g/cm³": 6.06}, "charge": "+1", "hydrogen_is": "a hydroxyl", "atoms_within_4_Å_of_the_defect_or_described_below,_by_their_numbers_in_this_cell,_xyz_in_Å": "H 162: 0.00 0.00 0.00; O 158: 0.44 0.82 -0.32; O 98: -1.06 -1.34 0.51; Ga 30: 2.31 0.52 -0.21; In 9: -1.45 1.59 1.39; O 89: -0.15 -0.83 -2.42; O 112: -0.06 0.45 2.58; In 10: 0.00 -2.46 -1.02; In 15: -1.25 1.06 -2.30; O 100: 2.47 -0.60 1.24; In 3: -0.22 -1.82 2.44; O 136: -2.03 2.25 -0.74; Zn 54: 1.86 0.63 2.58; Ga 33: -2.92 -1.41 0.82; O 103: -3.15 0.39 1.07; O 110: 0.54 -3.42 0.89; Zn 36: 1.51 3.20 0.56; O 134: -0.32 3.38 1.23; O 113: 3.20 -0.07 -1.70; O 145: 3.00 2.15 0.17; O 140: 0.58 1.83 -3.19; In 4: 1.74 0.09 -3.35; O 142: 1.96 -2.92 -1.65", "nuclei": [{"nucleus": "²H of atom 162", "is": "a hydroxyl's H", "neighbours_(and_how_many_O_each_metal_has)": "nearest O at 0.984 and 1.78 Å; its O has Ga at 1.90 Å (4 O), In at 2.61 Å (6 O)", "C_Q_MHz": {"r²SCAN": 0.231, "LAK": 0.229, "HSE06": 0.232}, "η": {"r²SCAN": 0.08, "LAK": 0.08, "HSE06": 0.08}}, {"nucleus": "¹⁷O of atom 158", "is": "a hydroxyl's O", "neighbours_(and_how_many_O_each_metal_has)": "Ga at 1.90 Å (4 O), In at 2.61 Å (6 O); H at 0.984 Å", "from_the_defect_Å": 0.98, "in_the_perfect_film": "Ga at 1.85 Å (4 O), In at 2.22 Å (5 O), In at 2.34 Å (6 O)", "moved_from_there_Å": 0.22, "in_the_perfect_film_in_r²SCAN": {"C_Q_MHz": -5.09, "η": 0.75}, "C_Q_MHz": {"r²SCAN": 5.6, "LAK": -5.77, "HSE06": 5.67}, "η": {"r²SCAN": 0.98, "LAK": 0.96, "HSE06": 0.98}}, {"nucleus": "¹¹⁵In of atom 9", "is": "the most changed metal within 4 Å", "neighbours": "O at 2.10, 2.12, 2.16, 2.26 and 2.31 Å; nearest metal Ga at 3.10 Å", "from_the_defect_Å": 2.56, "in_the_perfect_film": "O at 2.14, 2.14, 2.20, 2.22 and 2.28 Å; nearest metal Ga at 3.13 Å", "moved_from_there_Å": 0.43, "in_the_perfect_film_in_r²SCAN": {"C_Q_MHz": 223, "η": 0.43}, "C_Q_MHz": {"r²SCAN": 290, "LAK": 288, "HSE06": 307}, "η": {"r²SCAN": 0.71, "LAK": 0.72, "HSE06": 0.72}}], "other_atoms_within_4_Å": {"columns": "the atom (and its neighbours), its distance from the defect in Å, C_Q in MHz in the perfect film in r²SCAN, the same here in r²SCAN, LAK and HSE06, and η here in r²SCAN", "rows": ["O 98 (In2Ga) 1.78 4.20 3.92 3.77 4.08 0.41", "Ga 30 (4 O) 2.38 -5.2 12.2 12.3 12.7 0.29", "O 89 (In3Zn) 2.56 -2.02 -2.16 -1.98 -2.34 0.56", "O 112 (In2GaZn) 2.62 -2.44 -2.82 -2.70 -2.86 0.35", "In 10 (5 O) 2.66 176 143 141 148 0.50", "In 15 (6 O) 2.82 -184 173 173 182 0.59", "O 100 (InGaZn) 2.83 2.87 3.02 2.84 3.16 0.34", "In 3 (6 O) 3.05 226 218 215 229 0.71", "O 136 (In2GaZn) 3.12 -2.70 -3.01 -2.80 -3.18 0.62", "Zn 54 (3 O) 3.24 53.8 54.5 55.5 55.1 0.24", "Ga 33 (4 O) 3.34 -19.6 -20.6 -20.7 -21.4 0.27", "O 103 (InGaZn) 3.35 4.73 5.05 4.65 5.31 0.82", "O 110 (In2GaZn) 3.57 -3.31 -3.39 -3.22 -3.52 0.69", "Zn 36 (4 O) 3.58 -33.7 -31.7 -32.1 -33.2 0.75", "O 134 (In2GaZn) 3.61 1.64 -2.36 -2.16 -2.52 0.61", "O 113 (In3Ga) 3.62 -3.19 -2.91 -2.78 -3.02 0.70", "O 145 (InGaZn) 3.70 4.41 4.90 4.55 5.12 0.30", "O 140 (In3Zn) 3.72 1.90 2.08 1.91 2.16 0.33", "In 4 (6 O) 3.78 -217 -222 -222 -234 0.78", "O 142 (In2GaZn) 3.89 -2.66 -2.83 -2.66 -3.00 0.75"]}, "run_times": ["r²SCAN ground state, with core levels and field gradients, in VASP, 2 runs (162 to 163 atoms): 620 to 709 s each on 16 vCPUs (AMD EPYC, Intel Xeon).", "LAK ground state, with core levels and field gradients, in VASP (163 atoms): 733 s on 16 vCPUs (AMD EPYC).", "HSE06 ground state, with core levels and field gradients, in VASP (163 atoms): 4,762 s on 16 vCPUs (AMD EPYC)."]}